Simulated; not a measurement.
{"formula": "Sr4GaTaO8", "space_group": "Cmmm", "property": "Seebeck coefficient against doping and temperature", "of": {"carriers": "electrons"}, "method": {"name": "Boltzmann equation at a constant relaxation time, on r²SCAN's bands with spin–orbit coupling", "program": "The DFT code and BoltzTraP2 26.3.1", "known_error": "In our only tests with gaps over 1 eV in r²SCAN, on three oxides and TiCoSb, whose gaps reach 2.2 eV, it fell short of all 14 measured coefficients, typically by a third."}, "notes": ["BoltzTraP2 interpolated the bands from 176 k-points that symmetry leaves distinct, and misses further points near the edges by about 1 meV.", "Each mass is that of one parabolic band with as many electrons and the same conductivity or Seebeck coefficient.", "The values without an axis are for grains of all orientations side by side.", "While one sign of carrier conducts, the coefficient depends on how the relaxation time changes with energy, and not on its length. The second set of values has scattering in proportion to the density of states, which in doped crystals missed measurements by more, nearly always falling short, and sometimes had the wrong sign.", "Doping only moves the Fermi level in the static crystal's bands, which is crude at 10²¹ per cm³. Phonon drag and polarons are left out, and whether the crystal can be so doped or so heated isn't calculated.", "The remaining notes are on the crystal's structure and ground state.", "In a wide-gap oxide of Ti, V, Nb, Ta, Mo or W, the gap in r²SCAN is typically 0 to 15% below the measured edge of absorption, by our tests."], "caution": "Some of these results are doubtful; see the notes after them.", "structure": {"cell": {"a": 5.564, "b": 12.619, "c": 5.555}, "sites": [["Sr", "4i", 0, 0.3515, 0], ["Sr", "4j", 0, 0.1446, 0.5], ["Ga", "2a", 0, 0, 0], ["Ta", "2c", 0.5, 0, 0.5], ["O", "4i", 0, 0.1589, 0], ["O", "4j", 0, 0.34, 0.5], ["O", "8o", 0.2508, 0, 0.2518]], "relaxed_in": "r²SCAN", "starting_structure": "a guess, made by putting other elements into another crystal's structure, and relaxing or resizing it with learned potentials"}, "values": {"net_doping_per_cm3": [1e+18, 1e+19, 1e+20, 1e+21], "seebeck_coefficient_microvolt_per_K": {"300 K": [-550, -353, -170, -68], "600 K": [-662, -464, -273, -122], "900 K": [-730, -532, -337, -161]}, "seebeck_coefficient_with_scattering_by_density_of_states_microvolt_per_K": {"300 K": [-492, -296, -115, 6], "600 K": [-580, -382, -188, -29], "900 K": [-642, -444, -248, -71]}, "seebeck_coefficient_by_axis_microvolt_per_K": {"a": {"300 K": [-547, -350, -168, -74], "600 K": [-665, -467, -276, -126], "900 K": [-734, -536, -341, -164]}, "b": {"300 K": [-551, -354, -171, -62], "600 K": [-657, -460, -267, -109], "900 K": [-718, -520, -324, -144]}, "c": {"300 K": [-551, -354, -167, -86], "600 K": [-680, -483, -294, -172], "900 K": [-777, -579, -385, -218]}}, "conductivity_over_relaxation_time_1e18_per_ohm_m_s": {"300 K": [0.022, 0.22, 2.1, 15], "600 K": [0.017, 0.17, 1.7, 13], "900 K": [0.013, 0.13, 1.3, 10]}, "conductivity_over_relaxation_time_by_axis_1e18_per_ohm_m_s": {"a": {"300 K": [0.021, 0.21, 2.0, 14], "600 K": [0.017, 0.17, 1.6, 12], "900 K": [0.013, 0.13, 1.2, 10]}, "b": {"300 K": [0.038, 0.38, 3.7, 26], "600 K": [0.03, 0.3, 2.9, 21], "900 K": [0.022, 0.22, 2.1, 17]}, "c": {"300 K": [0.0065, 0.065, 0.64, 3.9], "600 K": [0.0054, 0.054, 0.52, 4.4], "900 K": [0.0047, 0.047, 0.46, 4.3]}}, "fermi_level_above_the_conduction_band_bottom_eV": {"300 K": [-0.1, -0.04, 0.04, 0.17], "600 K": [-0.27, -0.15, -0.02, 0.14], "900 K": [-0.47, -0.29, -0.11, 0.1]}, "conductivity_mass_in_electron_masses": {"300 K": [1.3, 1.3, 1.3, 1.9], "600 K": [1.6, 1.6, 1.7, 2.2], "900 K": [2.2, 2.2, 2.2, 2.7]}, "seebeck_mass_in_electron_masses": {"300 K": [1.5, 1.5, 1.6, 2.3], "600 K": [1.8, 1.9, 1.9, 2.3], "900 K": [2.1, 2.1, 2.1, 2.3]}, "highest_power_factor_over_relaxation_time_1e10_W_per_m_K2_s": {"300 K": 6.8, "600 K": 19, "900 K": 27}, "doping_at_that_power_factor_per_cm3": {"300 K": 1e+21, "600 K": 8e+20, "900 K": 9e+20}, "seebeck_coefficient_at_that_power_factor_microvolt_per_K": {"300 K": -68, "600 K": -136, "900 K": -166}, "with_a_coefficient_of_at_least_100_microvolt_per_K": {"highest_power_factor_over_relaxation_time_1e10_W_per_m_K2_s": {"300 K": 6.4}, "doping_at_that_power_factor_per_cm3": {"300 K": 3e+20}, "seebeck_coefficient_at_that_power_factor_microvolt_per_K": {"300 K": -101}}, "gap_of_these_bands_eV": 4.1}, "ground_state": {"method": "r²SCAN", "program": "dft", "energy_above_hull_meV_per_atom": 0, "magnetic_order": "none"}, "notes_on_the_results": {"notes": ["The bands have a gap of 4.10 eV, against a gap of 4.12 eV without spin–orbit coupling.", "Within 0.3 eV of their bottom, the conduction bands have minima at the zone-boundary point k = (0, 0, 0.5) (one valley), at Γ (one valley, 0.13 eV higher) and at a point near k = (0.17, 0, 0) (2 valleys, 0.25 eV higher). Here k is in the reciprocal axes of the conventional cell. Valleys with a barrier of under 15 meV between them count as one.", "The highest power factor is sought among the dopings of 10¹⁷ to 10²¹ per cm³ that give the coefficient the carriers' own sign, and leave the Fermi level within 0.5 eV of the gap. At 300 K it is still rising at one of those limits. At 300 K its coefficient is under 100 μV/K in size, so the carriers' own conduction of heat would leave a poor thermoelectric."]}, "run_times": {"this_property": ["r²SCAN+SOC single point with band energies, 3 runs (14 atoms, 48 k-points): from 7 s (bands at 21 k-points) to 31 s (bands at 149 k-points) on 16 vCPUs (AMD EPYC), summing to 55 s.", "BoltzTraP2, band interpolation and Boltzmann transport (14 atoms, 14 bands, 176 irreducible k-points): 6 s on 4 vCPUs (AMD EPYC).", "BoltzTraP2, band interpolation and search for valleys (14 atoms, 14 bands, 176 irreducible k-points): 3 s on 4 vCPUs (AMD EPYC).", "Together these used 15 vCPU-minutes."]}}